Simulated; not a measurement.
{"formula": "YMnW2O8", "space_group": "P-1", "property": "magnetic ordering temperature, exchange couplings and magnons", "method": {"name": "r²SCAN linear response, with a classical Monte Carlo", "program": "The DFT code and UppASD 6.0.2"}, "notes": ["The spins are turned slightly, with all the electrons free to relax, and the energy is mapped on E = −Σ J e·e over pairs of unit vectors, so a positive J favours parallel spins.", "The magnons are from linear spin-wave theory without anisotropy.", "The response leaves out the U with which the crystal was relaxed.", "The Curie–Weiss temperature is much rougher than an ordering temperature, and can have the wrong sign where couplings compete.", "A coupling's neighbours are the number of such pairs that an atom of its first site has, on average.", "An element's sites are numbered as they come in the structure.", "The values leave out spin–orbit coupling.", "The remaining notes are on the crystal's structure and ground state.", "The gap in r²SCAN+U may be too narrow, but a U on Mo or W can also open a gap in a crystal that is really a metal.", "The magnetic orders were compared without spin–orbit coupling, which is strong on W, and can change which is lowest.", "r²SCAN+U can choose the wrong magnetic order, or give one to a crystal that really has none."], "caution": "Some of these results are doubtful; see the notes after them.", "structure": {"cell": {"a": 5.066, "b": 5.728, "c": 10.085, "alpha": 91.88, "beta": 94.62, "gamma": 91.03}, "sites": [["Y", "2i", 0.2226, 0.2945, 0.2383], ["Mn", "2i", 0.2521, 0.2848, 0.7647], ["W", "2i", 0.2493, 0.8168, 0.0091], ["W", "2i", 0.2512, 0.8185, 0.4961], ["O", "2i", 0.0258, 0.0561, 0.8808], ["O", "2i", 0.0429, 0.1036, 0.4028], ["O", "2i", 0.0876, 0.6241, 0.3716], ["O", "2i", 0.1329, 0.5865, 0.8788], ["O", "2i", 0.3789, 0.6238, 0.1425], ["O", "2i", 0.4025, 0.6289, 0.6142], ["O", "2i", 0.4599, 0.1066, 0.1006], ["O", "2i", 0.4621, 0.0986, 0.6067]], "relaxed_in": "r²SCAN+U (U = 1.7 eV on Mn and 3 eV on W)", "starting_structure": "a calculated one from the Materials Project"}, "values": {"neel_temperature_K": 71, "mean_field_temperature_K": 172, "curie_weiss_temperature_K": -40, "model_keeps_the_order": true, "magnon_bandwidth_meV": 133, "fastest_magnon_speed_km_per_s": 5.1, "slowest_magnon_speed_km_per_s": 0.86, "mean_spins_with_what_they_induce_μB": {"Mn": 4.85, "W1": 0.77}, "chief_couplings": [{"pair": "W1–W1", "distance_Å": 3.29, "neighbours": 1, "spins": "parallel", "J_meV": -1.4}, {"pair": "W1–W1", "distance_Å": 3.31, "neighbours": 1, "spins": "opposed", "J_meV": -10.6}, {"pair": "W1–W1", "distance_Å": 5.07, "neighbours": 2, "spins": "opposed", "J_meV": -2.4}, {"pair": "Mn–W1", "distance_Å": 3.34, "neighbours": 1, "spins": "opposed", "J_meV": -17.9}, {"pair": "Mn–W1", "distance_Å": 3.6, "neighbours": 1, "spins": "parallel", "J_meV": -1.3}, {"pair": "Mn–W1", "distance_Å": 3.7, "neighbours": 1, "spins": "opposed", "J_meV": -4.8}, {"pair": "Mn–W1", "distance_Å": 3.86, "neighbours": 1, "spins": "opposed", "J_meV": -13.0}, {"pair": "Mn–Mn", "distance_Å": 5.66, "neighbours": 1, "spins": "parallel", "J_meV": 1.2}, {"pair": "Mn–Mn", "distance_Å": 6.32, "neighbours": 1, "spins": "parallel", "J_meV": -0.7}]}, "ground_state": {"method": "r²SCAN+U", "program": "dft", "energy_above_hull_meV_per_atom": 31, "magnetic_order": "antiferromagnetic"}, "notes_on_the_results": {"notes": ["In this calculation it is an insulator, with a gap of 0.16 eV. That is judged on a k-mesh, between whose points so narrow a gap may close.", "All of one atom's couplings add up to: Mn +37.9, W1 +50.2 meV. In such a sum each counts as positive where it favours this order. The model fades them out between 7 and 14 Å, and each sum is of the faded ones, though the chief couplings are given whole. In the model, parallel spins lie 43 meV per spin above this order, with the structure held.", "In the model this order is stable against every small turn, so no spiral, canting or other order lies lower.", "In one direction its order has next to no stiffness, since its layers or chains are hardly coupled or since couplings cancel, and a lone layer or chain of such spins never quite orders. So the Monte Carlo's figure is only an estimate: the temperature at which the order spreads across the finite sample that was simulated, or across one of its layers. Whether and where the real crystal orders would depend on its anisotropy and on quantum fluctuations, which are left out.", "The response is on a k-mesh of 48 points, with a smearing of 0.05 eV. The DFT code warned that this smearing is too wide for a gap on that mesh, so the couplings may be far from those at 0 K.", "Moments on 4d and 5d elements, here W, often shrink when they're turned far, which this model leaves out.", "With the same couplings, quantum spins that all had one S would have mean-field and Curie–Weiss temperatures (S + 1)/S times as large as these classical ones. But the model's moments differ in size, and if the real spins do too, no such factor holds.", "For Cr, Mn, Fe and Ni, r²SCAN's couplings are usually too strong (judging by Alaei et al., arXiv:2504.15764). Classical spins order too low, which partly hides that in the temperature.", "The remaining notes are on the crystal's structure and ground state.", "In rougher runs, whose k-points may differ, another magnetic order lies only 3.4 meV per magnetic atom above the one that is given, and has a gap in r²SCAN+U that is about 0.3 eV narrower.", "A U works against bonds between atoms of Mo or W, and favours moments in their place. In this crystal, atoms of Mo or W have moments, and their polyhedra share edges or faces. Not all such neighbours really bond. But if these do, their moments, their couplings and the gap may be false, and a form with shorter bonds may be more stable. An oxide may also seem much more stable than it is: of 36 with such moments, the U lowered the energy above the hull in 28, and by over 100 meV per atom in 11."]}, "run_times": {"this_property": ["r²SCAN single point (48 atoms, 36 k-points, spin-polarised, light settings): 56 s on 16 vCPUs (AMD EPYC).", "r²SCAN single point with exchange couplings (48 atoms, 48 k-points, spin-polarised): 13 min on 16 vCPUs (Intel Xeon).", "UppASD, classical Heisenberg Monte Carlo temperature scan with the model's ground state and spin waves (8 spins and 636 couplings per cell, supercells of some thousands of spins): 4.1 min on 2 vCPUs (AMD EPYC).", "Together these used 3.7 vCPU-hours."]}}